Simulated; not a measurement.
{"formula": "Cr2Ti6O15", "space_group": "P-1", "property": "Bader charges", "method": {"name": "r²SCAN+U (U = 1 eV on Cr and 1.4 eV on Ti), with Bader's analysis of the density", "program": "our DFT code", "known_error": "In our tests on over 100 crystals, our DFT code's and VASP's mean charges of an element differed by 0.01 e in the median, and by about 0.3 e at most, in perchlorates, where our DFT code's match a calculation with all the electrons."}, "notes": ["Sites are numbered by element in the order of the structure's list, and are given only where an element's atoms differ by 0.05 e or more.", "A Bader charge is not an oxidation state: in a salt it's usually smaller, and in an alloy it also counts how the atoms share the space.", "Our own script averages the atoms' charges, and gives any maximum of the density on a bond between two like atoms of a non-metal or metalloid to those atoms.", "The remaining notes are on the crystal's structure and ground state.", "In our tests on oxides, the gap in r²SCAN with a U missed measured ones by 0.5 eV on average, and was about as often too wide as too narrow.", "r²SCAN+U can choose the wrong magnetic order, or give one to a crystal that really has none."], "values": {"mean_charges_e": {"Cr": 1.88, "Ti": 2.41, "O": -1.22}, "charges_of_unlike_sites_e": {"O1": -1.21, "O2": -1.27, "O3": -1.23, "O4": -1.22, "O5": -1.22, "O6": -1.24, "O7": -1.21, "O8": -1.2, "O9": -1.2, "O10": -1.21, "O11": -1.21, "O12": -1.21, "O13": -1.17, "O14": -1.21, "O15": -1.21}, "mean_basin_volumes_Å3": {"Cr": 7.7, "Ti": 6.8, "O": 12.1}}, "structure": {"cell": {"a": 5.465, "b": 7.156, "c": 13.34, "alpha": 100.53, "beta": 97.27, "gamma": 108.55}, "sites": [["Cr", "2i", 0.2017, 0.2151, 0.0414], ["Cr", "2i", 0.2122, 0.7134, 0.0397], ["Ti", "2i", 0.1465, 0.9619, 0.8215], ["Ti", "2i", 0.1647, 0.4732, 0.8315], ["Ti", "2i", 0.1644, 0.6003, 0.4318], ["Ti", "2i", 0.1772, 0.1056, 0.4382], ["Ti", "2i", 0.4952, 0.6906, 0.6977], ["Ti", "2i", 0.4966, 0.1864, 0.7001], ["O", "2i", 0.0715, 0.8475, 0.4767], ["O", "2i", 0.0833, 0.2352, 0.8918], ["O", "2i", 0.0856, 0.4518, 0.0821], ["O", "2i", 0.1234, 0.0201, 0.6877], ["O", "2i", 0.1443, 0.6438, 0.2903], ["O", "2i", 0.1918, 0.9423, 0.9726], ["O", "2i", 0.1944, 0.5677, 0.5747], ["O", "2i", 0.2206, 0.1768, 0.1825], ["O", "2i", 0.2348, 0.7317, 0.7796], ["O", "2i", 0.2656, 0.3595, 0.3906], ["O", "2i", 0.4, 0.4357, 0.7429], ["O", "2i", 0.4166, 0.0566, 0.3478], ["O", "2i", 0.4283, 0.6369, 0.948], ["O", "2i", 0.468, 0.2256, 0.5561], ["O", "2i", 0.4892, 0.8515, 0.1619]], "relaxed_in": "r²SCAN+U (U = 1 eV on Cr and 1.4 eV on Ti)", "starting_structure": "a calculated one from the Open Quantum Materials Database"}, "ground_state": {"method": "r²SCAN+U", "program": "our DFT code", "energy_above_hull_meV_per_atom": 25, "magnetic_order": "antiferromagnetic"}, "run_times": {"this_property": ["Our DFT code, r²SCAN+U single point with Bader charges (92 atoms, 60 k-points, spin-polarised): 3.6 min on 32 vCPUs (AMD EPYC)."]}}